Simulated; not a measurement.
{"formula": "MgSc2HfO6", "space_group": "R3", "property": "piezoelectric response", "method": {"name": "r²SCAN, from the Berry phases and stresses of strained cells, the Born charges and the vibrations at Γ, at 0 K", "program": "dft", "known_error": "In our tests of r²SCAN on three crystals like wurtzite, d₃₃ was 2 to 20% from the measured one, and a soft crystal's coefficients, or those whose electrons' and atoms' parts largely cancel, can be much further off."}, "notes": ["The coefficients are the independent ones of one domain, in Voigt's notation, with x along a and y in the plane of a and b. e is for a held strain, and d for a free crystal. Both change sign in the inverted crystal.", "The values leave out spin–orbit coupling.", "The remaining notes are on the crystal's structure and ground state.", "The gap in r²SCAN is typically 20 to 30% too narrow, by our tests."], "values": {"largest_longitudinal_e_C_per_m2": 0.27, "largest_longitudinal_d_pC_per_N": 0.9, "largest_shear_d_pC_per_N": 2.5, "size_of_hydrostatic_d_pC_per_N": 1.2, "largest_longitudinal_g_mV_m_per_N": 6.3, "largest_thickness_coupling_k2_percent": 0.2, "largest_shear_thickness_coupling_k2_percent": 0.2, "largest_clamped_film_e31f_C_per_m2": 0.28, "largest_harvesting_figure_GPa": 0.55, "e_C_per_m2": {"e11": 0.08, "e14": 0.21, "e15": -0.04, "e22": 0.04, "e31": -0.17, "e33": -0.27}, "d_pC_per_N": {"d11": 0.2, "d14": 2.4, "d15": -0.3, "d22": 0.3, "d31": -0.2, "d33": -0.9}, "elastic_constants_GPa": {"C11": 315, "C12": 146, "C13": 104, "C33": 258, "C44": 84.9, "C14": 13.4, "C15": -6.0}}, "structure": {"cell": {"a": 5.311, "c": 14.216}, "sites": [["Mg", "3a", 0, 0, 0], ["Sc", "3a", 0, 0, 0.2129], ["Sc", "3a", 0, 0, 0.7102], ["Hf", "3a", 0, 0, 0.5005], ["O", "9b", 0.0061, 0.3057, 0.1057], ["O", "9b", 0.0371, 0.6669, 0.2709]], "relaxed_in": "r²SCAN", "starting_structure": "a calculated one from the Alexandria database"}, "ground_state": {"method": "r²SCAN", "program": "dft", "energy_above_hull_meV_per_atom": 49, "magnetic_order": "none"}, "notes_on_the_results": {"notes": ["The longitudinal e is largest in size along c, at −0.27 C/m². Of that, +0.08 comes from the electrons with the atoms held, and −0.35 from the atoms' shifts, to which the vibration at 289 cm⁻¹ (59% O and 41% Sc, by kinetic energy) gives −1.00.", "A plate's most nearly longitudinal thickness vibration has a coupling k² of up to 0.2%, with the plate's normal along c. Along it, the static permittivity with the cell held is 16.6, and the stiffness against stretching is 258 GPa. A shear thickness vibration's k² is up to 0.2%, with the normal along (x, y, z) = (0.03, 0.83, 0.56). Its motion is along (x, y, z) = (0.91, −0.26, 0.31), with an e of 0.16 C/m² in size and a stiffness at zero field of 96.4 GPa. The static permittivity along that normal is 16.6.", "In a film that its substrate holds in the plane, the transverse coefficient e₃₁,f, which is the charge on its faces for a stretch in the plane, is up to 0.28 C/m² in size, with the film's normal along (x, y, z) = (−0.45, 0.88, 0.12). With that normal, e₃₁,f is −0.28 C/m² for a stretch along (x, y, z) = (0.72, 0.29, 0.63), against +0.13 for one across that. Of the −0.28, +0.08 comes from the electrons with the atoms held, and −0.36 from the atoms' shifts, to which the vibration at 326 cm⁻¹ (64% O and 30% Sc, by kinetic energy) gives −0.24. The harvesting figure e₃₁,f²/ε is up to 0.55 GPa, with the normal along (x, y, z) = (−0.45, 0.88, 0.12), where the film's relative permittivity is 16.5.", "In size, the largest longitudinal d is 0.9 pC/N, along c. The largest voltage coefficient g of a plate with electrodes on its faces, which is d over the free crystal's permittivity, both along its normal, is 6.3 mV m/N, along c. The largest shear coefficient of any cut is 2.5 pC/N in size, with the field along (x, y, z) = (0.94, 0.29, 0.15), and the shear in the plane normal to the field. The hydrostatic coefficient, which is the polarisation that an equal pressure on all sides gives, is 1.2 pC/N in size. For a field along the polar axis, in whichever sense gives the larger result, the least of the three principal strain coefficients is 0.2 pC/N. That is no further from zero than its error of 0.8 pC/N, so its sign isn't settled."]}, "run_times": {"this_property": ["r²SCAN DFPT Γ-point phonons, permittivity and Born charges with their ground state (10 atoms, 98 k-points, further k-points of its own for the field's response): 21 s on 16 vCPUs (Intel Xeon).", "r²SCAN single point with Berry-phase polarisation, 5 runs (10 atoms, 5×5×5 k-mesh): 21 to 42 s each on 4 vCPUs (Intel Xeon), summing to 2.9 min.", "Together these used 17 vCPU-minutes."]}}